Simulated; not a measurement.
{"material": "amorphous TeO₂", "defect": "interstitial H", "method": "These results are calculated by density functional theory, in the hybrid HSE06 unless a key names another functional. The film is modelled by 6 periodic cells, with no surface, which were chosen from 8 for a low energy and a wide gap. First the learned potential PET-MAD-S 1.6 quenched them from the melt at about 50 K/ps, with springs to keep hot anions from pairing. r²SCAN then aged each by keeping whichever of over 100 local disturbances lowered it, and r²SCAN+rVV10 relaxed it to zero stress. Plain r²SCAN then relaxed its atoms once more. Each site is a random hollow of a cell. The film only relaxes about the defect, and isn't melted or annealed with it, so an impurity that was there during growth may be bonded otherwise. The search can move the defect by a bond or more, and to another place at each charge. Our plane-wave PAW DFT code relaxed each charge at fixed volume and spin, first in r²SCAN (500 eV) from distorted starts and from the neighbouring charges' structures, and then in HSE06 (450 eV) from the best of those, at Γ. Spin–orbit coupling and zero-point motion are left out. Charged cells have Kumagai and Oba's correction, and vertical levels that of Gake et al., both in our own code, with the film's dielectric constants from perturbation theory in r²SCAN, at Γ in one to three of its cells.", "known_error": "In our tests, mostly on vacancies, H and main-group guests in oxides and nitrides, a site's thermodynamic level in HSE06 moved by 0.05 eV in VASP at the same structures (root mean square), by 0.2 in a cell four times as large, and by 0.2 with 60% more starts, which moved a mean of six sites by 0.1. Most hardly moved, and a few by 1 eV or more. Those starts moved HSE06's vertical levels by 0.4 eV, and formation energies in both HSE06 and r²SCAN by 0.2, apart from two sites in Si₃N₄. Where we compared them, HSE06's gaps of such cells lay from about 1.5 eV under measured ones (SiO₂ and AlN) to about 1 over (Nb₂O₅), so whether a level near an edge is in a real film's gap isn't settled.", "check_against_measurements": "In HSE06, eleven vertical levels in amorphous oxides were 0.9 eV from measured absorption, photoemission and detrapping energies (root mean square), which misses our bar of 0.6, though an absorption also has the attraction that these leave out. The error in a change was 1.2 eV, against 2.1 for predicting none. HSE06's thermodynamic levels in two silicate glasses failed against redox potentials in melts: under 80% of pairs were in order, and changes were worse than predicting none. A melt compensates each charge and these cells don't, and the errors follow the defect's charge, by about 1 eV for each unit.", "definitions": "A level is the Fermi level at which two relaxed charges are equal in energy, whatever barrier lies between them. A vertical level keeps the atoms of its first charge, and has no attraction between electron and hole. Each method's edges are its own highest filled and lowest empty levels of the same cell with nothing added. They can be tail states, and they and the film's own traps can lie on the miscoordinated atoms that a fast quench leaves. U is the level at which a charge gains an electron less that at which it loses one. It is given only at sites where every carrier is on or beside the defect, so its mean needn't be the difference of the mean levels. A carrier counts as spread if under about half of it lies in a sphere of 15 atoms' volume. So small a cell can't hold a shallow, hydrogen-like state. A state with no unpaired electron is spin-restricted. Each method has its own state of each charge, which is the lowest that it found, except that one with a spread carrier has to be 0.7 eV lower to count, and one with a carrier trapped elsewhere 0.5 eV. Charges that weren't tried can be lower, as the film itself can trap further carriers. A bond is any contact within 0.45 Å of the covalent radii's sum that no third atom bridges at over 80°. Formation energies have the Fermi level at the method's own valence edge, and exchange atoms with H₂ molecules. They leave out what the glass itself gained, where undoing the defect shows a gain. An atom's spin or share is that in its Voronoi cell.", "charges_tried": ["+1", "0", "−1"], "site": "6 of 6", "place_angstrom": [1.14, 7.63, 9.92], "the_host_cells_atoms_by_number_of_bonds_in_r2scan": {"O": {"1": 6, "2": 59, "3": 3}, "Te": {"3": 7, "4": 23, "5": 4}}, "structure_before_relaxing_made_from_the_r2scan_host": {"lattice_angstrom": [[11.893, 0.335, 0.009], [0.335, 11.0, 0.235], [0.012, 0.231, 12.333]], "positions_angstrom": {"O1": [7.55, 8.55, 1.08], "O2": [6.77, 0.76, 7.57], "O3": [0.49, 6.57, 5.17], "O4": [11.77, 10.83, 11.58], "O5": [7.14, 11.31, 1.65], "O6": [11.79, 1.25, 8.59], "O7": [9.92, 4.62, 5.18], "O8": [5.36, 3.52, 10.26], "O9": [9.12, 1.61, 8.93], "O10": [6.45, 7.18, 3.12], "O11": [2.31, 1.28, 10.06], "O12": [8.0, 2.45, 2.32], "O13": [5.99, 5.73, 5.47], "O14": [1.18, 7.8, 7.3], "O15": [2.62, 2.95, 5.1], "O16": [5.87, 5.89, 0.74], "O17": [2.37, 4.57, 7.22], "O18": [4.67, 8.47, 11.64], "O19": [0.33, 5.23, 8.66], "O20": [9.49, 1.94, 4.45], "O21": [5.15, 10.5, 9.87], "O22": [4.75, 3.03, 7.01], "O23": [12.02, 5.08, 3.08], "O24": [9.6, 10.71, 3.03], "O25": [7.17, 8.66, 9.95], "O26": [8.67, 8.79, 7.75], "O27": [10.53, 3.58, 7.85], "O28": [7.69, 4.19, 4.2], "O29": [2.49, 6.7, 11.8], "O30": [4.27, 6.38, 3.49], "O31": [3.87, 4.59, 1.78], "O32": [3.88, 9.08, 4.12], "O33": [2.95, 2.08, 1.41], "O34": [7.34, 9.42, 3.81], "O35": [8.97, 10.5, 5.77], "O36": [11.97, 7.04, 1.03], "O37": [1.68, 7.37, 3.15], "O38": [3.4, 7.02, 5.8], "O39": [10.39, 8.61, 10.47], "O40": [5.71, 2.93, 1.18], "O41": [11.02, 10.19, 7.47], "O42": [11.5, 9.58, 4.54], "O43": [5.98, 11.1, 5.32], "O44": [7.02, 6.63, 7.92], "O45": [2.05, 9.34, 12.25], "O46": [8.48, 6.97, 4.86], "O47": [4.93, 9.66, 1.68], "O48": [6.75, 1.27, 10.22], "O49": [10.68, 5.1, 12.23], "O50": [0.17, 1.71, 5.9], "O51": [1.97, 10.31, 7.0], "O52": [6.76, 5.85, 10.38], "O53": [2.38, 4.11, 10.01], "O54": [2.14, 0.41, 4.41], "O55": [8.4, 6.03, 1.86], "O56": [5.5, 9.28, 7.5], "O57": [9.94, 6.26, 7.27], "O58": [1.45, 4.14, 0.64], "O59": [4.45, 5.66, 8.64], "O60": [4.56, 1.49, 11.74], "O61": [11.83, 10.4, 1.81], "O62": [11.96, 3.03, 10.88], "O63": [12.06, 2.37, 2.12], "O64": [8.02, 4.12, -0.04], "O65": [9.77, 2.14, 0.13], "O66": [2.4, 10.34, 2.27], "O67": [8.94, 10.88, 11.44], "O68": [3.01, 8.86, 9.11], "Te69": [5.48, 11.16, 7.09], "Te70": [7.69, 6.2, 12.4], "Te71": [3.32, 7.79, 0.53], "Te72": [5.19, 7.44, 4.88], "Te73": [11.39, 11.17, 3.56], "Te74": [8.03, 11.14, 4.19], "Te75": [7.47, 2.13, 0.58], "Te76": [11.85, 6.94, 3.16], "Te77": [4.01, 3.16, 0.29], "Te78": [0.59, 5.75, 12.0], "Te79": [1.16, 2.48, 9.3], "Te80": [8.04, 5.36, 5.77], "Te81": [1.28, 10.76, 0.58], "Te82": [9.39, 3.54, 3.5], "Te83": [11.35, 5.13, 6.92], "Te84": [6.1, 4.81, 8.95], "Te85": [4.83, 1.62, 9.88], "Te86": [1.46, 3.27, 2.43], "Te87": [3.81, 4.18, 5.95], "Te88": [10.31, 9.65, 11.97], "Te89": [1.27, 9.33, 8.45], "Te90": [10.04, 9.01, 6.4], "Te91": [10.11, 3.62, 11.16], "Te92": [8.23, 7.83, 2.92], "Te93": [1.81, 8.01, 5.26], "Te94": [4.98, 8.68, 9.41], "Te95": [2.32, 5.6, 8.85], "Te96": [10.45, 1.68, 7.33], "Te97": [3.95, 10.72, 3.24], "Te98": [8.3, 7.42, 9.07], "Te99": [8.28, 11.15, 9.47], "Te100": [6.38, 9.96, 0.51], "Te101": [1.98, 1.24, 6.09], "Te102": [5.51, 5.2, 2.56], "H103": [1.14, 7.63, 9.92]}}, "gap_in_hse06_ev": 3.91, "gap_in_r2scan_ev": 3.09, "levels": [{"charges": "+1/0", "above_valence_edge_in_hse06_ev": 3.01, "below_conduction_edge_in_hse06_ev": 0.9, "above_valence_edge_in_r2scan_ev": 2.45, "notes_on_hse06": ["Here the spin changes on the atoms beside the H, and hardly on the H itself."]}, {"charges": "0/−1", "above_valence_edge_in_hse06_ev": 2.29, "below_conduction_edge_in_hse06_ev": 1.62, "above_valence_edge_in_r2scan_ev": 1.83, "notes_on_hse06": ["Here the spin changes on the atoms beside the H, and hardly on the H itself."]}, {"charges": "+1/−1", "above_valence_edge_in_hse06_ev": 2.65, "below_conduction_edge_in_hse06_ev": 1.26, "above_valence_edge_in_r2scan_ev": 2.14}], "vertical_levels": [{"from_charge": "0", "to_charge": "+1", "above_valence_edge_in_hse06_ev": 0.32, "below_conduction_edge_in_hse06_ev": 3.59}, {"from_charge": "0", "to_charge": "−1", "above_valence_edge_in_hse06_ev": 3.1, "below_conduction_edge_in_hse06_ev": 0.81}, {"from_charge": "−1", "to_charge": "0", "above_valence_edge_in_hse06_ev": 1.15, "below_conduction_edge_in_hse06_ev": 2.76}], "u_by_charge_in_hse06_ev": {"0": -0.72}, "states_in_hse06": [{"charge": "+1", "unpaired_electrons": 0, "carriers": "on or beside the defect", "lowest_of_the_charges_tried_at_fermi_levels": "below 2.65 eV", "formation_energy_in_hse06_ev": -2.85, "formation_energy_in_r2scan_ev": -2.4, "correction_included_in_hse06_ev": 0.07, "bonds_of_the_added_H": "O at 0.98 Å", "other_minima": [{"uncorrected_energy_over_this_in_hse06_ev": 0.12, "unpaired_electrons": 0}], "unpaired_electrons_tried_in_either_method": [0], "starts": {"HSE06": 2, "r²SCAN": 34}, "largest_force_ev_per_angstrom": 0.042, "relaxed_positions_of_atoms_that_moved_over_0.15_angstrom": {"O2": [6.64, 0.65, 7.49], "O3": [1.08, 7.09, 4.57], "O5": [7.0, 11.35, 1.74], "O6": [11.54, 1.28, 8.74], "O7": [10.18, 4.5, 5.08], "O8": [5.31, 3.67, 10.19], "O9": [8.86, 1.6, 8.63], "O11": [1.97, 0.58, 9.69], "O13": [6.18, 5.79, 5.37], "O14": [1.32, 7.28, 7.26], "O15": [2.81, 2.98, 5.21], "O16": [6.03, 5.83, 0.7], "O18": [4.75, 8.55, 11.47], "O19": [0.54, 5.2, 8.89], "O20": [9.73, 1.92, 4.28], "O21": [5.38, 10.32, 9.43], "O22": [4.59, 2.73, 7.32], "O23": [12.0, 5.57, 2.92], "O24": [9.52, 10.57, 3.24], "O25": [7.13, 8.39, 9.93], "O26": [8.61, 8.64, 7.72], "O27": [10.42, 3.54, 7.74], "O28": [7.91, 4.19, 4.13], "O31": [3.96, 4.76, 1.76], "O33": [2.92, 2.27, 1.66], "O35": [8.73, 10.5, 5.91], "O36": [11.67, 7.09, 0.63], "O37": [2.0, 7.25, 2.06], "O38": [3.62, 7.11, 5.95], "O39": [10.35, 8.87, 10.24], "O41": [10.68, 10.25, 7.84], "O42": [11.43, 10.34, 5.16], "O44": [7.22, 6.37, 7.78], "O45": [2.23, 9.39, 12.3], "O46": [8.63, 6.95, 4.71], "O48": [6.63, 1.45, 10.14], "O49": [10.68, 5.03, 12.01], "O50": [0.3, 1.91, 6.04], "O51": [1.88, 10.4, 7.35], "O52": [6.91, 5.72, 10.18], "O53": [2.8, 2.99, 10.17], "O54": [2.22, 0.37, 4.6], "O55": [8.55, 6.08, 1.76], "O56": [5.57, 8.97, 7.19], "O57": [10.05, 6.19, 7.12], "O59": [4.75, 5.32, 8.06], "O61": [11.8, 10.09, 1.75], "O62": [12.14, 2.95, 10.95], "O63": [12.05, 2.86, 2.71], "O65": [10.07, 2.08, 0.42], "O66": [2.27, 10.34, 2.47], "O67": [9.01, 11.07, 11.45], "O68": [3.01, 8.87, 9.29], "Te69": [5.38, 10.8, 7.14], "Te70": [7.82, 6.09, 12.35], "Te73": [11.16, 11.4, 3.66], "Te74": [7.78, 11.05, 4.33], "Te75": [7.38, 2.08, 0.69], "Te76": [12.16, 7.42, 2.67], "Te77": [3.96, 3.2, 0.43], "Te78": [0.57, 5.69, 11.86], "Te81": [1.23, 10.61, 0.75], "Te82": [9.52, 3.55, 3.32], "Te83": [11.25, 4.9, 6.65], "Te84": [6.33, 4.62, 8.78], "Te85": [4.6, 1.92, 9.92], "Te86": [1.48, 3.74, 2.63], "Te87": [4.04, 4.14, 6.31], "Te88": [10.27, 9.82, 11.93], "Te89": [1.5, 9.98, 9.1], "Te90": [10.01, 9.19, 6.47], "Te91": [10.22, 3.34, 11.28], "Te93": [2.07, 8.21, 5.68], "Te94": [5.04, 8.48, 9.55], "Te95": [2.12, 6.01, 8.47], "Te97": [3.83, 10.73, 3.38], "Te98": [8.32, 7.25, 9.01], "Te99": [7.95, 11.23, 9.37], "Te101": [2.08, 1.42, 6.15], "H103": [-1.39, 9.12, 9.45]}}, {"charge": "0", "unpaired_electrons": 1, "carriers": "on or beside the defect", "formation_energy_in_hse06_ev": 0.16, "formation_energy_in_r2scan_ev": 0.05, "bonds_of_the_added_H": "O at 0.97 Å", "atoms_with_most_spin": [{"atom": "Te89", "spin": 0.61, "from_the_added_atom_angstrom": 2.9, "bonds": "O at 1.86, O at 1.86 Å"}, {"atom": "O51", "spin": 0.12, "from_the_added_atom_angstrom": 3.8, "bonds": "Te at 1.86, Te at 2.46 Å"}, {"atom": "O68", "spin": 0.11, "from_the_added_atom_angstrom": 4.7, "bonds": "Te at 1.86, Te at 2.16 Å"}], "other_minima": [{"uncorrected_energy_over_this_in_hse06_ev": -0.24, "unpaired_electrons": 1, "carriers": "some trapped elsewhere in the film"}], "unpaired_electrons_tried_in_either_method": [1], "starts": {"HSE06": 2, "r²SCAN": 33}, "largest_force_ev_per_angstrom": 0.032, "relaxed_positions_of_atoms_that_moved_over_0.15_angstrom": {"O1": [7.49, 8.41, 1.02], "O2": [6.81, 0.77, 7.4], "O3": [1.09, 7.0, 4.63], "O4": [11.81, 10.74, 11.44], "O5": [6.91, 11.31, 2.1], "O7": [10.0, 4.43, 5.24], "O8": [5.07, 3.59, 10.2], "O9": [9.12, 1.57, 8.71], "O11": [2.56, 1.87, 10.43], "O13": [6.14, 5.91, 5.52], "O14": [1.25, 7.37, 7.25], "O15": [2.69, 3.14, 5.38], "O16": [5.93, 5.74, 0.8], "O17": [2.34, 4.76, 7.41], "O18": [5.32, 8.51, 11.62], "O19": [0.15, 5.4, 8.64], "O20": [9.71, 1.87, 4.26], "O21": [5.78, 10.31, 9.71], "O22": [4.51, 2.8, 7.42], "O23": [11.92, 5.59, 3.04], "O25": [7.63, 8.4, 10.03], "O26": [8.96, 8.68, 7.75], "O29": [2.15, 6.78, 11.79], "O31": [3.85, 4.75, 1.74], "O32": [3.73, 9.08, 4.15], "O33": [2.79, 2.27, 1.64], "O34": [7.31, 9.24, 3.75], "O35": [8.82, 10.34, 5.74], "O36": [11.56, 7.13, 0.84], "O37": [1.94, 7.31, 2.18], "O38": [3.62, 7.22, 6.01], "O40": [5.57, 2.89, 1.4], "O41": [10.92, 10.49, 7.53], "O42": [11.48, 10.28, 4.81], "O43": [5.91, 10.91, 5.28], "O44": [7.4, 6.41, 8.19], "O45": [2.24, 9.4, 12.3], "O46": [8.65, 6.84, 4.68], "O47": [4.78, 9.46, 1.64], "O48": [6.81, 1.58, 10.04], "O49": [10.43, 5.07, 12.26], "O50": [0.38, 1.71, 6.14], "O51": [2.42, 10.06, 7.37], "O52": [6.39, 5.81, 10.58], "O53": [2.14, 4.55, 10.11], "O54": [2.32, 0.55, 4.47], "O56": [5.93, 9.04, 7.44], "O57": [9.94, 6.23, 7.08], "O58": [1.24, 4.31, 0.77], "O59": [4.79, 5.44, 8.17], "O60": [4.75, 1.54, 11.87], "O61": [11.81, 10.11, 1.71], "O62": [11.97, 3.24, 11.01], "O63": [11.98, 2.89, 2.8], "O64": [7.96, 3.92, -0.11], "O65": [10.03, 2.03, 0.47], "O66": [2.26, 10.43, 2.36], "O67": [9.02, 11.01, 11.27], "O68": [3.48, 8.58, 9.47], "Te69": [5.58, 10.86, 7.13], "Te70": [7.69, 6.01, 12.35], "Te71": [3.07, 7.58, 0.66], "Te73": [11.13, 11.45, 3.42], "Te74": [7.81, 10.99, 4.12], "Te75": [7.14, 1.85, 0.9], "Te76": [12.07, 7.43, 2.87], "Te77": [3.9, 3.16, 0.44], "Te78": [0.28, 5.72, 11.97], "Te79": [1.32, 2.93, 9.57], "Te81": [1.19, 10.64, 0.65], "Te83": [11.31, 5.03, 6.76], "Te84": [6.31, 4.76, 9.06], "Te85": [4.81, 1.74, 9.98], "Te86": [1.41, 3.76, 2.66], "Te87": [4.01, 4.32, 6.53], "Te88": [10.24, 9.69, 11.84], "Te89": [2.08, 9.78, 9.18], "Te90": [10.22, 9.26, 6.33], "Te91": [9.98, 3.41, 11.42], "Te92": [8.25, 7.68, 2.8], "Te93": [2.02, 8.25, 5.76], "Te94": [5.63, 8.45, 9.55], "Te95": [1.91, 6.07, 8.74], "Te98": [8.86, 7.32, 9.04], "Te99": [8.14, 11.24, 9.36], "Te100": [6.15, 9.61, 0.39], "Te101": [2.23, 1.44, 6.11], "H103": [-0.28, 11.47, 9.65]}}, {"charge": "−1", "unpaired_electrons": 0, "lowest_of_the_charges_tried_at_fermi_levels": "above 2.65 eV", "formation_energy_in_hse06_ev": 2.45, "formation_energy_in_r2scan_ev": 1.88, "correction_included_in_hse06_ev": 0.03, "bonds_of_the_added_H": "O at 0.99 Å", "other_minima": [{"uncorrected_energy_over_this_in_hse06_ev": -0.47, "unpaired_electrons": 0, "carriers": "some trapped elsewhere in the film"}], "unpaired_electrons_tried_in_either_method": [0], "starts": {"HSE06": 2, "r²SCAN": 25}, "largest_force_ev_per_angstrom": 0.035, "relaxed_positions_of_atoms_that_moved_over_0.15_angstrom": {"O2": [6.78, 0.72, 7.41], "O3": [1.13, 6.94, 4.51], "O4": [11.66, 10.91, 11.34], "O6": [11.72, 1.27, 8.81], "O7": [10.01, 4.41, 5.15], "O8": [4.99, 3.49, 10.22], "O9": [9.03, 1.59, 8.79], "O11": [2.53, 1.96, 10.6], "O13": [6.16, 5.83, 5.48], "O14": [1.21, 7.26, 7.11], "O15": [2.79, 3.0, 5.35], "O17": [2.29, 4.67, 7.31], "O18": [4.66, 8.48, 11.29], "O19": [0.16, 5.4, 8.59], "O20": [9.74, 1.88, 4.23], "O21": [5.58, 10.27, 9.44], "O22": [4.59, 2.81, 7.43], "O23": [11.92, 5.6, 2.87], "O24": [9.61, 10.55, 3.12], "O25": [7.41, 8.37, 10.04], "O26": [8.74, 8.62, 7.69], "O28": [7.78, 4.06, 4.2], "O29": [2.26, 6.91, 11.59], "O33": [2.82, 2.16, 1.58], "O34": [7.34, 9.25, 3.73], "O35": [8.77, 10.42, 5.78], "O36": [11.58, 7.19, 0.69], "O37": [1.98, 7.3, 2.0], "O38": [3.63, 7.12, 5.95], "O41": [10.7, 10.42, 7.74], "O42": [11.49, 10.34, 5.05], "O44": [7.32, 6.3, 8.18], "O45": [2.31, 9.55, 12.2], "O46": [8.65, 6.78, 4.62], "O48": [6.68, 1.46, 10.04], "O49": [10.5, 5.18, 12.07], "O50": [0.38, 1.79, 6.1], "O52": [6.21, 5.76, 10.58], "O53": [2.12, 4.53, 10.01], "O54": [2.33, 0.5, 4.5], "O55": [8.31, 5.94, 1.7], "O56": [5.85, 9.0, 7.19], "O57": [9.92, 6.2, 7.02], "O58": [1.31, 4.37, 0.65], "O59": [4.64, 5.45, 8.22], "O60": [4.7, 1.41, 11.85], "O61": [11.91, 10.21, 1.59], "O62": [11.95, 3.23, 10.92], "O63": [11.91, 2.89, 2.52], "O64": [7.87, 4.04, -0.2], "O66": [2.35, 10.43, 2.42], "O68": [3.38, 8.68, 8.75], "Te69": [5.56, 10.82, 7.08], "Te70": [7.49, 6.12, 12.22], "Te71": [3.32, 7.73, 0.34], "Te73": [11.2, 11.44, 3.59], "Te74": [7.87, 10.97, 4.18], "Te76": [12.19, 7.48, 2.7], "Te77": [3.95, 3.08, 0.44], "Te78": [0.41, 5.84, 11.84], "Te79": [1.34, 2.85, 9.51], "Te81": [1.42, 10.75, 0.77], "Te83": [11.33, 5.03, 6.79], "Te85": [4.67, 1.65, 9.97], "Te86": [1.34, 3.79, 2.52], "Te87": [3.94, 4.17, 6.4], "Te88": [10.18, 9.74, 11.88], "Te89": [1.99, 10.05, 9.0], "Te90": [10.14, 9.25, 6.44], "Te92": [8.25, 7.66, 2.74], "Te93": [2.03, 8.14, 5.67], "Te94": [5.23, 8.42, 9.36], "Te95": [1.97, 6.02, 8.63], "Te96": [10.53, 1.59, 7.42], "Te98": [8.64, 7.35, 9.08], "Te99": [8.09, 11.21, 9.35], "Te101": [2.15, 1.27, 6.23], "H103": [-0.29, 11.02, 10.45]}}]}